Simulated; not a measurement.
{"formula": "Ti3AlC2", "space_group": "P6_3/mmc", "property": "sound speeds, the Debye temperature, and rough estimates of the thermal conductivity", "method": {"name": "Christoffel's equation for sound, starting from the crystal as relaxed in optB86b-vdW", "program": "VASP 6.6.1", "run_in": "optB86b-vdW", "by_quantity": ["Debye temperature, longitudinal speed of sound, transverse speed of sound: optB86b-vdW, from the elastic constants"], "in_general": "The elastic constants, from strained cells in the ground state's own method, give the speeds and the Debye temperature. Cahill's model gives the conductivity of a glass, and Slack's formula a rough one for the crystal, with no scattering calculated and the anharmonicity guessed from Poisson's ratio. In our test on 51 measured crystals, with r²SCAN's elastic constants, Slack's was typically off by a factor of 2.6, either way. The ground state's own program gives the stresses. Our own scripts fit the elastic constants to them, and apply the published formulas."}, "structure": {"cell": {"a": 3.066, "c": 18.562}, "sites": [["Ti", "2a", 0, 0, 0], ["Ti", "4f", "1/3", "2/3", 0.1271], ["Al", "2b", 0, 0, 0.25], ["C", "4f", "1/3", "2/3", 0.5693]], "relaxed_in": "optB86b-vdW", "starting_structure": "a calculated one from the Materials Project"}, "values": {"longitudinal_sound_speed_of_a_polycrystal_in_km/s": 8.89, "shear_sound_speed_of_a_polycrystal_in_km/s": 5.53, "Debye_mean_of_the_sound_speeds_in_km/s": 6.09, "highest_sound_speed_in_any_direction_in_km/s": 9.21, "lowest_sound_speed_in_any_direction_in_km/s": 5.36, "acoustic_impedance_of_a_polycrystal_in_MRayl": 38.0, "Debye_temperature_from_the_elastic_constants_in_K": 779, "least_lattice_thermal_conductivity_at_300_K_by_Cahill's_model_in_W/(m_K)": 1.46, "lattice_thermal_conductivity_at_300_K_by_Slack's_formula_in_W/(m_K)": null}, "notes_on_the_results": {"notes": ["Sound, from the elastic constants by VASP's optB86b-vdW: in a polycrystal 8.89 km/s lengthwise and 5.53 in shear, from a bulk modulus of 163 GPa, a shear modulus of 131 GPa and a density of 4.28 g/cm³. Its acoustic impedance is 38.0 MRayl.", "The three waves' speeds in km/s are 9.21, 5.77 and 5.36 along a; 8.39, 5.36 and 5.36 along c. Over all directions they range from 5.36 to 9.21.", "Debye temperature: 779 K, from a mean speed of 6.09 km/s, which is over the single crystal's directions and weights the slowest waves most.", "Cahill's model gives 1.46 W/(m K) at 300 K for the conductivity that its lattice would have as a glass, which is roughly the least that it could have.", "In optB86b-vdW it is a metal, whose electrons carry and scatter heat, so Slack's estimate is left out."]}, "run_times": {"this_calculation": ["The learned potential PET-OMat, finite-difference Hessian to precondition DFT's relaxation, 4 runs (12 atoms): 11 s each on 4 vCPUs (AMD EPYC), summing to 44 s.", "VASP, optB86b-vdW relaxation in a fixed cell for the elastic constants, 4 runs (12 atoms, 1,444 k-points, 3 steps): 11 to 41 min each on 16 vCPUs, summing to 1.7 h.", "Together these used 27 vCPU-hours."]}}